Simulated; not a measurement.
{"formula": "BaEuI2F2", "space_group": "P4mm", "property": "Bader charges", "method": {"name": "r²SCAN+rVV10, with Bader's analysis of the density", "program": "our DFT code", "known_error": "In our tests on over 100 crystals, our DFT code's and VASP's mean charges of an element differed by 0.01 e in the median, and by about 0.3 e at most, in perchlorates, where our DFT code's match a calculation with all the electrons."}, "notes": ["A Bader charge is not an oxidation state: in a salt it's usually smaller, and in an alloy it also counts how the atoms share the space.", "Our own script averages the atoms' charges, and gives any maximum of the density on a bond between two like atoms of a non-metal or metalloid to those atoms.", "The values leave out spin–orbit coupling.", "The remaining notes are on the crystal's structure and ground state.", "r²SCAN can make the volume of a compound of divalent Eu 5% too small.", "r²SCAN puts europium's filled 4f states too high, so the real gap may be much wider than r²SCAN's.", "With spin–orbit coupling a gap in r²SCAN+rVV10 is usually too narrow, so it needn't be nearer the real one than the gap without.", "r²SCAN+rVV10 can choose the wrong magnetic order, or give one to a crystal that really has none."], "caution": "The crystal's structure or ground state is in some doubt; see the notes after the results.", "structure": {"cell": {"a": 4.444, "c": 8.152}, "sites": [["Ba", "1a", 0, 0, 0], ["Eu", "1b", 0.5, 0.5, 0.33], ["I", "1a", 0, 0, 0.5032], ["I", "1b", 0.5, 0.5, 0.8128], ["F", "2c", 0.5, 0, 0.1759]], "relaxed_in": "r²SCAN+rVV10", "starting_structure": "a calculated one from the Open Quantum Materials Database"}, "values": {"mean_charges_e": {"Ba": 1.59, "Eu": 1.62, "I": -0.74, "F": -0.86}, "mean_basin_volumes_Å3": {"Ba": 24.4, "Eu": 20.3, "I": 44.2, "F": 14.0}}, "ground_state": {"method": "r²SCAN+rVV10", "program": "our DFT code", "energy_above_hull_meV_per_atom": 23, "magnetic_order": "ferromagnetic", "kind_of_order_is_decided_in_this_method": false}, "notes_on_the_results": {"notes": ["The remaining notes are on the crystal's structure and ground state.", "The crystal's strongest bonds, judged by their lengths, formed layers before its relaxation, and now form a three-dimensional network.", "The magnetic order is undecided, since the lowest states are too close to rank with confidence.", "The gap depends on the order: in r²SCAN+rVV10 and on the same k-points, another state, with opposed spins and no net moment, has a gap that is 0.08 eV wider."]}, "run_times": {"this_property": ["Our DFT code, r²SCAN+rVV10 single point with Bader charges (6 atoms, 216 k-points, spin-polarised): 43 s on 4 vCPUs (Intel Xeon)."]}}